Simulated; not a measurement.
{"formula": "Na2Mn2USe6", "space_group": "C2/m", "property": "plasma frequency and Fermi velocity", "method": {"name": "r²SCAN+rVV10", "program": "The DFT code and BoltzTraP2 26.3.1", "known_error": "In our tests on 28 metals, its plasma frequencies missed the measured ones by 13% in the median and were mostly too high, most of all in the magnets Fe and FeSn, at 1.7 and 2.6 times the measured."}, "notes": ["BoltzTraP2 interpolated the bands from 13352 irreducible k-points. The sums over the Fermi surface are at 300 K, without spin–orbit coupling. The plasma frequency is Drude's, unscreened. All electrons are taken to have one mean free path λ, which isn't calculated. Correlations that make electrons heavier are left out.", "In reality an actinide's 5f bands are much changed by spin–orbit coupling and by correlation, which are left out, so these figures are only a rough guide wherever those bands reach the Fermi level.", "These are the figures of the magnetic order that is given, and can change much with that order.", "The remaining notes are on the crystal's structure and ground state.", "A partly filled 5f shell has several states in r²SCAN, and a calculation can end in one that is up to 0.1 eV per atom above the lowest, with another gap and another ranking of the magnetic orders.", "The ground state's moments on uranium are the spins alone, without the orbital moments that spin–orbit coupling brings. The real moments on uranium, and their order, may be quite different, or they may vanish.", "r²SCAN puts the filled 5f levels of uranium too high and the empty ones too low, which can close a gap, and then makes its magnetic order unreliable.", "r²SCAN+rVV10 can give a metal moments that are too large, or that the real one lacks, and can choose the wrong order."], "caution": "Some of these results are doubtful; see the notes after them.", "values": {"plasma_frequency_eV": 1.12, "rms_fermi_velocity_1e5_m_per_s": 2.65, "resistivity_times_mean_free_path_1e-16_ohm_m2": 114, "lowest_plasma_frequency_eV": 0.35, "highest_plasma_frequency_eV": 1.78, "resistivity_times_mean_free_path_along_best_axis_1e-16_ohm_m2": 47.4, "resistivity_times_mean_free_path_along_worst_axis_1e-16_ohm_m2": 781, "spin_polarisation_of_current_percent": 100}, "structure": {"cell": {"a": 6.748, "b": 11.331, "c": 7.373, "beta": 108.41}, "sites": [["Na", "4g", 0, 0.1616, 0], ["Mn", "4h", 0, 0.3305, 0.5], ["U", "2c", 0, 0, 0.5], ["Se", "4i", 0.2802, 0, 0.2891], ["Se", "8j", 0.2368, 0.1736, 0.7229]], "relaxed_in": "r²SCAN+rVV10", "starting_structure": "a calculated one from the Alexandria database"}, "ground_state": {"method": "r²SCAN+rVV10", "program": "dft", "energy_above_hull_meV_per_atom": 19, "magnetic_order": "ferromagnetic", "kind_of_order_is_decided_in_this_method": false}, "notes_on_the_results": {"notes": ["The plasma frequency is 1.78 eV along b, 0.66 at 6° from the normal to the bc plane and 0.35 at 6° from c, with a root mean square of 1.12.", "The resistivity times λ is 47.4 × 10⁻¹⁶ Ω m² along b, 248 at 8° from the normal to the bc plane and 781 at 8° from c, with a harmonic mean of 114.", "The mean plasma frequency is 1.12 eV for the majority spin and 0.00 eV for the minority spin, which add in squares. In these sums the two spins have 0.17 and 0.00 states per eV and atom. With one relaxation time, the current's spin polarisation is 100%, in favour of the majority spin.", "In this method it has few carriers, whose number rests on a slight overlap of the bands, so these figures are only rough.", "The remaining notes are on the crystal's structure and ground state.", "The magnetic order is undecided, since the lowest states are too close to rank with confidence.", "The ground state's bands, in r²SCAN+rVV10, touch or overlap only slightly, and that functional can close a real gap."]}, "run_times": {"this_property": ["r²SCAN+rVV10 single point with band energies, 37 runs (11 atoms, 8×8×8 k-mesh, spin-polarised): from 99 s (bands at 320 k-points) to 5.5 min (bands at 703 k-points) on 16 vCPUs, summing to 1.7 h.", "BoltzTraP2, band interpolation and Boltzmann transport, 4 runs (11 atoms): from 4 s (3 bands, 88 irreducible k-points) to 21 s (4 bands, 1,692 irreducible k-points) on 4 vCPUs (AMD EPYC), summing to 33 s.", "BoltzTraP2, band interpolation and Boltzmann transport, 2 runs (11 atoms, 4 bands): 62 s (4,677 irreducible k-points) and 8.2 min (13,352 irreducible k-points) on 32 vCPUs (AMD EPYC).", "Together these used 32 vCPU-hours."]}}